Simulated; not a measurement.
{"material": "amorphous SiO₂/largely crystalline HfO₂ with an oxide layer of 50% Ca and 50% V", "family": "dipole layers between amorphous silica and largely crystalline hafnia", "design": {"dopant": "V", "codopant": "Ca", "share": 50}, "added_cations_1e14_per_cm2": {"Ca": 3.63, "V": 3.63}, "method": "Learned potentials made this structure. NEP89 quenched the two films, and PET-MAD relaxed them, and then, with every mass set to 25 u, melted the middle of the stack at 5000 K, held it at 3200 K for 4.5 ps, cooled it to 1400 K in 9 ps and then to 100 K, and relaxed it. r²SCAN at 500 eV (PAW, Γ point, dipole correction) then relaxed it for up to 12 steps, towards 0.12 eV/Å. Atoms tagged 0 stayed where the potentials put them, and those tagged 2 moved as one body. The undoped stacks' and crystalline oxides' values were calculated beforehand in the DFT code, with the same PAW files. A threshold shift is the vacuum step of a blank, which is the same stack with a layer of HfO₂, less this stack's.", "check_against_measurements": "This method missed its check: for six elements, differences between mean shifts were 0.32 V off, where 0.25 was allowed and predicting no change gives 0.44. That supports a large change's direction, and not its size. The other quantities are unchecked. No measured shift was compared for Ca. No measured shift was compared for V.", "limits": "There is no silicon channel, gate metal or fixed charge, and the layer was put at the interface by hand. The potentials have no explicit long-range electrostatics. PET-MAD's energies favour large dipoles more than r²SCAN's do, so it probably exaggerates differences between layers. The slab's free faces can set its gap. The melt's height is fixed by an assumed volume for each oxide, which the added thickness mostly repeats.", "note": "This is one small glass. Its step scatters from glass to glass by 0.6 to 1.2 V, depending on the layer, so only the mean of many is a prediction. A state's shares are as the DFT code divides it among the atoms, and another division would give other shares.", "zero_of_the_shifts": "The blank only adds HfO₂ to HfO₂, which should shift nothing, yet its vacuum step lies 0.26 ± 0.05 V from that of the stack with no layer, for an unknown cause. So the zero of these shifts is unsure by about that much, and those from the blank were mostly more negative than the measured ones.", "threshold_shift_of_all_cells_V": {"mean": -0.454, "standard_error": 0.074, "cells": 126, "mean_from_the_stack_with_no_layer": -0.197}, "r2SCAN": {"vacuum_step_hafnia_less_silica_eV": 0.558, "slab_gap_eV": 1.255, "highest_filled_state_shares": {"O": 0.95, "Si": 0.0, "Hf": 0.05, "Ca": 0.0, "V": 0.0}, "lowest_empty_state_shares": {"O": 0.24, "Si": 0.0, "Hf": 0.01, "Ca": 0.0, "V": 0.75}, "threshold_shift_V": -1.954, "largest_force_left_eV_per_angstrom": 0.233, "dopants": {"Ca": {"effective_coordination_number": 5.03, "oxygen_bond_angstrom": 2.311, "share_of_its_oxygens_on_Si": 0.41, "share_of_its_oxygens_on_Hf": 0.47}, "V": {"effective_coordination_number": 3.97, "oxygen_bond_angstrom": 1.735, "share_of_its_oxygens_on_Si": 0.13, "share_of_its_oxygens_on_Hf": 0.47}}, "Si_O_Si_bridges": 44, "oxygens_on_one_Si": 8, "O_O_bonds": 0}, "structure_from_the_learned_potentials": {"cell_angstrom": [10.5, 10.5, 29.0], "elements": "O O Si O Si O O O O O Si Si O O O O O O O Si O O Si O O O O O Si O O O O Si O Si O Si O O Si O O O Si O O O Si O Si Si Si Si Si O O O O O O O O O Si Si Si Si O Si O Si O O O Hf O O O O O O O Hf Hf O O O O O Hf Hf O O O O O O Hf Hf O O Hf O Hf O O Hf Hf O Hf Hf O O Hf O Hf O O Hf O O O O O O Hf O Hf O O Hf O O O Hf O Hf Hf O O Hf Hf O O O Ca O O V O O O Ca O O O Ca V O O O V V Ca O", "tags": "1110110010000111110001001100101010111010100110110100000000110000011111112122121211122221112122111121111112211221122212222121222211221112112221121111111111111111111111", "positions_angstrom": [[0.706, 3.357, 11.892], [9.973, 4.787, 9.171], [1.096, 0.588, 9.016], [2.556, 7.418, 8.574], [0.2, 1.906, 11.426], [4.254, 6.415, 13.533], [2.048, 0.667, 7.747], [3.734, 3.728, 5.813], [1.318, 9.616, 9.669], [0.396, 8.59, 7.529], [4.088, 7.032, 8.223], [5.14, 9.681, 6.694], [4.251, 5.845, 7.136], [8.693, 3.079, 17.86], [8.846, 3.897, 15.272], [0.603, 3.048, 17.04], [0.366, 7.228, 9.768], [10.253, 5.603, 11.568], [7.866, 5.01, 7.424], [4.957, 4.532, 6.498], [5.914, 10.472, 7.896], [8.039, 0.057, 9.396], [1.022, 4.642, 8.387], [4.654, 8.32, 7.434], [4.645, 4.589, 11.495], [6.444, 8.696, 10.004], [7.579, 8.41, 7.725], [7.849, 2.363, 8.164], [7.175, 8.077, 14.019], [9.134, 9.117, 5.652], [0.117, 0.984, 12.745], [1.551, 3.405, 7.475], [6.788, 4.408, 9.774], [1.189, 8.236, 8.877], [9.382, 1.363, 15.058], [9.753, 6.141, 10.092], [6.408, 6.366, 11.518], [7.139, 3.821, 8.244], [2.292, 5.442, 12.27], [9.204, 5.132, 5.281], [1.202, 4.775, 11.342], [6.347, 9.361, 5.619], [3.873, 10.435, 6.021], [1.848, 4.745, 9.794], [7.188, 7.716, 11.057], [7.524, 7.031, 5.538], [3.72, 3.874, 13.903], [10.162, 1.018, 8.375], [2.306, 0.413, 6.163], [1.338, 1.507, 10.32], [7.704, 5.474, 5.876], [7.001, 9.549, 8.719], [0.225, 5.644, 5.669], [2.143, 3.384, 5.933], [7.676, 8.526, 6.099], [5.615, 3.677, 7.714], [6.231, 4.824, 5.469], [2.024, 1.841, 5.43], [4.855, 6.388, 9.494], [9.271, 2.023, 10.601], [0.423, 7.21, 5.213], [0.58, 5.734, 7.262], [1.295, 9.807, 5.497], [1.266, 4.502, 5.104], [0.193, 8.676, 5.938], [5.642, 5.361, 10.488], [3.776, 5.026, 12.838], [8.806, 1.44, 9.145], [8.42, 6.998, 10.25], [4.068, 7.661, 14.536], [1.016, 10.485, 15.195], [0.393, 1.27, 14.382], [9.24, 6.904, 22.061], [0.602, 8.114, 16.405], [7.49, 9.657, 23.835], [5.742, 8.368, 23.455], [7.508, 8.302, 20.013], [2.244, 4.384, 21.871], [3.918, 0.273, 20.125], [3.994, 1.974, 23.894], [7.736, 5.674, 20.169], [5.832, 0.209, 18.377], [7.707, 2.815, 20.174], [9.246, 3.125, 23.459], [0.491, 0.54, 22.361], [5.748, 4.376, 21.874], [0.496, 1.974, 23.888], [3.643, 7.357, 16.084], [2.193, 0.143, 17.928], [7.774, 6.662, 14.324], [9.24, 8.369, 23.454], [9.228, 9.459, 19.75], [3.987, 9.658, 23.829], [7.491, 7.216, 23.882], [3.753, 5.527, 20.021], [0.325, 5.307, 15.873], [5.751, 7.611, 18.267], [9.052, 8.115, 18.039], [7.492, 5.785, 22.355], [7.46, 1.619, 18.683], [9.364, 0.44, 18.245], [7.64, 2.643, 13.422], [5.712, 9.292, 19.799], [1.982, 5.568, 18.067], [2.334, 9.427, 19.776], [3.989, 7.218, 23.881], [3.992, 4.414, 23.827], [2.071, 4.384, 19.766], [0.715, 1.601, 18.587], [0.487, 9.66, 23.826], [3.99, 5.787, 22.355], [7.578, 6.818, 18.586], [2.632, 2.569, 18.923], [7.496, 1.972, 23.896], [3.992, 0.54, 22.367], [0.493, 4.415, 23.822], [2.301, 9.118, 16.149], [5.746, 9.627, 21.876], [2.242, 6.907, 22.057], [5.746, 3.122, 23.462], [2.244, 1.654, 22.073], [9.484, 5.492, 18.048], [5.741, 6.901, 22.065], [0.487, 8.32, 19.716], [2.239, 9.63, 21.871], [9.244, 4.379, 21.872], [2.245, 3.126, 23.457], [5.745, 1.651, 22.08], [4.054, 1.33, 17.999], [7.581, 0.248, 20.228], [9.242, 1.655, 22.075], [7.493, 0.537, 22.368], [0.451, 5.582, 20.218], [5.69, 2.758, 18.242], [2.422, 8.128, 18.102], [2.241, 8.37, 23.45], [2.966, 8.796, 14.224], [3.883, 6.718, 18.361], [0.491, 5.789, 22.349], [7.496, 4.413, 23.83], [9.236, 9.63, 21.875], [9.073, 4.16, 19.784], [0.5, 7.047, 18.131], [0.492, 7.219, 23.877], [3.758, 2.334, 16.387], [7.623, 9.315, 14.986], [2.428, 4.139, 15.908], [0.606, 0.31, 20.198], [5.571, 8.363, 14.453], [5.956, 10.316, 15.313], [6.884, 5.195, 17.473], [6.331, 3.429, 15.546], [1.4, 2.479, 14.497], [8.577, 4.988, 13.304], [0.315, 3.049, 19.845], [3.983, 8.205, 19.967], [4.418, 10.228, 16.188], [9.438, 9.702, 16.217], [9.89, 4.234, 16.709], [4.343, 5.007, 17.097], [5.561, 0.566, 13.943], [7.466, 8.492, 12.44], [5.746, 4.058, 17.041], [7.841, 2.43, 15.003], [3.537, 1.706, 14.288], [7.016, 1.039, 16.087]]}, "structure_after_r2SCAN": {"cell_angstrom": [10.5, 10.5, 29.0], "elements": "O O Si O Si O O O O O Si Si O O O O O O O Si O O Si O O O O O Si O O O O Si O Si O Si O O Si O O O Si O O O Si O Si Si Si Si Si O O O O O O O O O Si Si Si Si O Si O Si O O O Hf O O O O O O O Hf Hf O O O O O Hf Hf O O O O O O Hf Hf O O Hf O Hf O O Hf Hf O Hf Hf O O Hf O Hf O O Hf O O O O O O Hf O Hf O O Hf O O O Hf O Hf Hf O O Hf Hf O O O Ca O O V O O O Ca O O O Ca V O O O V V Ca O", "tags": "1110110010000111110001001100101010111010100110110100000000110000011111112122121211122221112122111121111112211221122212222121222211221112112221121111111111111111111111", "positions_angstrom": [[0.667, 3.345, 11.89], [10.01, 4.738, 9.182], [1.08, 0.594, 8.996], [2.556, 7.418, 8.574], [0.236, 1.871, 11.393], [4.432, 6.235, 13.464], [2.048, 0.667, 7.747], [3.734, 3.728, 5.813], [1.288, 9.627, 9.662], [0.396, 8.59, 7.529], [4.088, 7.032, 8.223], [5.14, 9.681, 6.694], [4.251, 5.845, 7.136], [9.568, 2.674, 17.837], [9.157, 3.656, 15.425], [1.296, 2.973, 16.887], [0.354, 7.221, 9.73], [10.428, 5.637, 11.546], [7.866, 5.01, 7.424], [4.957, 4.532, 6.498], [5.914, 10.472, 7.896], [8.052, 0.052, 9.369], [1.022, 4.642, 8.387], [4.654, 8.32, 7.434], [4.702, 4.514, 11.348], [6.498, 8.69, 10.01], [7.579, 8.41, 7.725], [7.849, 2.363, 8.164], [7.55, 7.918, 13.922], [9.134, 9.117, 5.652], [0.29, 0.837, 12.62], [1.551, 3.405, 7.475], [6.84, 4.434, 9.745], [1.189, 8.236, 8.877], [9.752, 1.184, 14.99], [9.798, 6.097, 10.102], [6.372, 6.427, 11.482], [7.139, 3.821, 8.244], [2.405, 5.256, 12.306], [9.204, 5.132, 5.281], [1.304, 4.712, 11.316], [6.347, 9.361, 5.619], [3.873, 10.435, 6.021], [1.901, 4.727, 9.764], [7.274, 7.676, 11.018], [7.524, 7.031, 5.538], [4.025, 3.666, 13.754], [10.153, 1.006, 8.328], [2.306, 0.413, 6.163], [1.361, 1.576, 10.235], [7.704, 5.474, 5.876], [7.001, 9.549, 8.719], [0.225, 5.644, 5.669], [2.143, 3.384, 5.933], [7.676, 8.526, 6.099], [5.615, 3.677, 7.714], [6.231, 4.824, 5.469], [2.024, 1.841, 5.43], [4.883, 6.399, 9.462], [9.305, 1.975, 10.58], [0.423, 7.21, 5.213], [0.58, 5.734, 7.262], [1.295, 9.807, 5.497], [1.266, 4.502, 5.104], [0.193, 8.676, 5.938], [5.699, 5.383, 10.449], [3.945, 4.867, 12.758], [8.813, 1.434, 9.128], [8.42, 6.875, 10.169], [4.423, 7.516, 14.427], [1.322, 10.234, 15.014], [0.722, 1.046, 14.238], [9.753, 6.804, 21.877], [1.061, 7.861, 16.289], [8.003, 9.556, 23.65], [6.256, 8.267, 23.271], [7.969, 8.142, 19.833], [2.758, 4.284, 21.687], [4.416, 0.164, 19.921], [4.507, 1.874, 23.709], [8.278, 5.525, 19.97], [6.326, 0.041, 18.189], [8.16, 2.694, 19.939], [9.76, 3.025, 23.275], [1.005, 0.44, 22.176], [6.261, 4.275, 21.69], [1.009, 1.874, 23.704], [4.035, 7.223, 15.98], [2.602, 0.034, 17.729], [8.256, 6.552, 14.196], [9.754, 8.268, 23.269], [9.7, 9.263, 19.613], [4.5, 9.558, 23.645], [8.004, 7.116, 23.697], [4.269, 5.404, 19.832], [0.717, 4.986, 15.426], [6.241, 7.446, 18.051], [9.576, 7.853, 17.936], [8.005, 5.685, 22.171], [7.972, 1.414, 18.508], [9.825, 0.152, 18.073], [8.236, 2.549, 13.258], [6.193, 9.158, 19.633], [2.506, 5.419, 17.864], [2.802, 9.356, 19.61], [4.502, 7.118, 23.697], [4.505, 4.313, 23.642], [2.603, 4.232, 19.592], [1.062, 1.513, 18.428], [1.001, 9.559, 23.641], [4.504, 5.687, 22.171], [8.035, 6.644, 18.408], [3.122, 2.43, 18.768], [8.009, 1.872, 23.712], [4.506, 0.44, 22.183], [1.007, 4.314, 23.638], [2.671, 8.959, 16.045], [6.259, 9.526, 21.692], [2.756, 6.806, 21.873], [6.26, 3.022, 23.277], [2.758, 1.554, 21.888], [10.074, 5.24, 17.835], [6.255, 6.8, 21.88], [0.982, 8.213, 19.647], [2.753, 9.53, 21.687], [9.757, 4.279, 21.687], [2.758, 3.026, 23.273], [6.258, 1.551, 21.895], [4.504, 1.203, 17.846], [8.072, 0.107, 20.049], [9.756, 1.554, 21.891], [8.007, 0.437, 22.184], [0.991, 5.511, 19.993], [6.21, 2.584, 18.025], [2.853, 8.001, 18.002], [2.754, 8.27, 23.266], [3.369, 8.692, 14.118], [4.363, 6.614, 18.201], [1.004, 5.689, 22.165], [8.01, 4.312, 23.645], [9.749, 9.529, 21.69], [9.592, 3.976, 19.64], [1.017, 6.872, 18.133], [1.006, 7.118, 23.693], [4.219, 2.219, 16.233], [7.983, 9.139, 14.922], [2.977, 4.071, 15.784], [1.094, 0.217, 20.02], [5.947, 8.126, 14.314], [6.367, 10.174, 15.216], [7.473, 4.915, 17.314], [6.708, 3.264, 15.299], [1.769, 2.221, 14.304], [9.632, 4.99, 13.7], [0.869, 2.944, 19.774], [4.475, 8.099, 19.782], [4.835, 10.079, 16.064], [9.872, 9.418, 16.092], [10.476, 4.011, 16.576], [4.896, 4.907, 16.932], [5.991, 0.39, 13.819], [7.76, 8.411, 12.358], [6.236, 3.887, 16.845], [8.233, 2.262, 14.833], [3.92, 1.496, 14.18], [7.4, 0.91, 15.952]]}, "run_times": ["melt and quench of 2 cells with the learned potential PET-MAD, 64 runs (166 atoms): 2,355 to 5,177 s each on 4 vCPUs (AMD EPYC, Intel Xeon).", "r²SCAN relaxation, 128 runs (166 atoms): 123 to 894 s each on 16 vCPUs (AMD EPYC, Intel Xeon).", "HSE06 single point, 4 runs (166 atoms): 862 to 1,132 s each on 16 vCPUs (Intel Xeon)."]}